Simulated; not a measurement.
{"step": "AlH2Cl* → AlH2* + Cl*", "face": "Cu(111)", "about": "Part of a network of reactions for the thermal atomic layer deposition of Cu on itself. The slab was cut from the crystal at rev-vdW-DF2's lattice (a = 3.608 Å), and is 6.2 Å thick, with its lowest 50% of atoms held. In rev-vdW-DF2's tests of this slab with Cl, CO and an adatom, a finer k-mesh than the energies' moved an energy of adsorption by up to 0.02 eV (1.4%), a wider cell (where the site was the same) by 0.03 eV (2.2%), and more held layers by 0.04 eV (3.0%), where the percentages are of those energies' mean size.", "method": "Plane-wave PAW DFT in our DFT code. rev-vdW-DF2 made the structures and vibrations, from starts that learned potentials proposed, and r²SCAN+rVV10, optB88-vdW and RPBE are single points on those structures. optB88-vdW is close kin to rev-vdW-DF2, so their agreement shows little, and RPBE has no dispersion, so it binds large fragments too weakly. A star marks what is adsorbed. Each fragment is alone in its cell on a clean face, where a film that grows is crowded and rough. Energies are electronic, with no zero-point energy unless they say so. The slab is Cu64, with its lowest 32 atoms held, in a cell of 0.90 nm² by 22.5 Å, with a dipole correction. Its k-mesh is 2×2 shifted for structures and 4×4 shifted for energies, which are extrapolated from a Gaussian smearing of 0.2 eV. Each energy had a search for lower electronic states. rev-vdW-DF2's also tested for a magnet, and the other methods have spin only where it found one. Wavenumbers are with the slab held still, so by the reduced mass the stretch of a bond to one of its atoms is too low, by up to about half where that atom is much the lighter. Reactants and products are each at their lowest found, and apart, from runs that aren't among those timed here. Free molecules and solids were relaxed in rev-vdW-DF2 too, in cells and meshes of their own, and each method has one cutoff for them and the slab. Atoms count as bonded within 1.22 times the sum of their covalent radii plus 0.1 Å, and hollows of different stacking aren't told apart.", "search": "The learned potential PET-MAD began 18 scans and 40 guesses with the bonds half made, and refined the lowest, which it also tried at 24 other places. Another learned potential climbed from 32 copies of the lowest tops. DFT tried 4 of the lowest paths, and a lower one may exist. Moves between sites and conformers are taken to be faster than the step. One calculator jumped between all these structures, which is the likely cause of any warning on its trajectory's energy.", "known_errors": ["Against 15 barriers of small molecules on Ru, Rh, Ir and NiAl, derived from measurements (three are those of functionals that match molecular beams, one of them RPBE), the mean absolute error was 0.41 eV (46% of the mean size) in rev-vdW-DF2, 0.50 (55%) in r²SCAN+rVV10, 0.35 (39%) in optB88-vdW and 0.16 (18%) in RPBE. On average rev-vdW-DF2 put the 7 from the gas 0.56 eV (77%) too low, the 5 splittings on the surface 0.29 eV (31%) too low and the 3 recombinations 0.28 eV (22%) too high. In rev-vdW-DF2, 29 differences between them of over 0.2 eV (0.87 on average) were 58% off, and 86% had the right sign. So rev-vdW-DF2 missed our pass mark (0.2 eV and 25%, with differences under 50% off and 85% right in sign). RPBE met it. Trends between faces are barely tested. No measured case had a halogen, a precursor or a large ligand, or was on Mo or a silicide.", "In all 26 whole reactions that were checked against tabulated enthalpies (of metal halides, carbonyls and RuO₄), all four methods put the way from the gaseous precursor to the film too far uphill, by a mean 1.6 to 1.9 eV a molecule (47% to 57% of the mean size). Their spread doesn't show this error, and how it's shared among the steps is unknown.", "A random 162 steps were searched again on PET-MAD alone, about three times as hard and from another seed. In rev-vdW-DF2 its top was over 0.1 eV lower (about 14% of a typical barrier) in 24, and that much higher in 11. Only 10 of the lower ones were converged saddles that lead to the products, and those were at most 0.5 eV lower.", "As a test of the program alone, VASP made r²SCAN+rVV10 single points on the same structures for 1099 steps of smaller fragments without spin. Its barriers differed from our DFT code's by a mean 0.004 eV (0.6% of their mean size), and by at most 0.03."], "outcome": "The top is a saddle that was converged on DFT's forces, with a negative curvature along its mode. DFT relaxations from its two sides gave the structures before and after it. Those could stop at 0.05 eV/Å, so either may be a shelf and no true minimum.", "top_above_the_reactants_eV": {"rev-vdW-DF2": 0.49, "r²SCAN+rVV10": 0.48, "optB88-vdW": 0.49, "RPBE": 0.74, "range": "0.26 eV, 47% of their mean size (0.01 eV without RPBE)"}, "top_above_the_free_molecule_eV": {"rev-vdW-DF2": -1.13, "r²SCAN+rVV10": -1.63, "optB88-vdW": -1.04, "RPBE": -0.26, "range": "1.37 eV, 135% of their mean size (0.59 eV without RPBE)", "signs": "agree"}, "reaction_energy_eV": {"rev-vdW-DF2": 0.45, "r²SCAN+rVV10": 0.39, "optB88-vdW": 0.46, "RPBE": 0.69, "range": "0.30 eV, 60% of their mean size (0.07 eV without RPBE)", "signs": "agree"}, "rates": {"about": "By transition-state theory, at kT/h over the highest in free energy of the top and the two sides, with no tunnelling, diffusion or count of equivalent paths. Where two fragments meet, a constant is per site, and is to be multiplied by both coverages. The adsorbate's atoms vibrate harmonically on a rigid slab, with imaginary modes and those under 50 cm⁻¹ raised to that, which understates the entropy of what is loosely bound.", "°C": [200, 300, 400], "forward": {"rev-vdW-DF2_zero_point_change_to_the_top_eV": -0.03, "rev-vdW-DF2_prefactor_over_the_top_at_300_°C_per_s": "2.8e+12", "log10_rate_constant_per_s": {"rev-vdW-DF2": [7.5, 8.4, 9.1], "r²SCAN+rVV10": [7.7, 8.5, 9.2], "optB88-vdW": [7.5, 8.4, 9.1], "RPBE": [4.8, 6.2, 7.2], "range": [2.9, 2.3, 2.0], "range_without_RPBE": [0.2, 0.1, 0.1]}}, "backward": {"rev-vdW-DF2_zero_point_change_to_the_top_eV": 0.0, "rev-vdW-DF2_prefactor_over_the_top_at_300_°C_per_s": "2.7e+12", "log10_rate_constant_per_s": {"rev-vdW-DF2": [12.0, 12.1, 12.1], "r²SCAN+rVV10": [11.6, 11.7, 11.8], "optB88-vdW": [12.1, 12.1, 12.2], "RPBE": [11.9, 12.0, 12.0], "range": [0.5, 0.4, 0.4], "range_without_RPBE": [0.5, 0.4, 0.4]}}, "from_the_gas": {"about": "Of an ideal gas that is trapped at every collision, and then either leaves or takes this step, on 15 sites a nm².", "collisions_per_site_and_s_at_10_Pa": [10000.0, 9100.0, 8400.0], "log10_chance_per_collision": {"rev-vdW-DF2": [0.0, 0.0, 0.0], "r²SCAN+rVV10": [0.0, 0.0, 0.0], "optB88-vdW": [0.0, 0.0, 0.0], "RPBE": [-1.8, -2.1, -2.3], "range": [1.8, 2.1, 2.3], "range_without_RPBE": [0.0, 0.0, 0.0]}}}, "in_rev-vdW-DF2": {"apart": {"AlH2Cl*": "Al to 3 Cu; H to 1 Cu (×2)", "AlH2*": "Al to 3 Cu; H to 1 Cu", "Cl*": "Cl to 3 Cu"}, "along_the_path": {"before": {"eV_against_the_top_on_the_structures_mesh": -0.36, "parting_Al1–Cl2_Å": 2.23, "bonded": "Al to 3 Cu; Cl to 1 Cu; H to 1 Cu"}, "top": {"eV_against_the_top_on_the_structures_mesh": 0.0, "parting_Al1–Cl2_Å": 3.38, "bonded": "Al to 4 Cu; Cl to 3 Cu; H to 1 Cu"}, "after": {"eV_against_the_top_on_the_structures_mesh": -0.04, "parting_Al1–Cl2_Å": 4.01, "bonded": "Al to 3 Cu; Cl to 3 Cu; H to 1 Cu"}}, "at_the_top": {"bonds_to_the_slab_Å": {"Al1–Cu(s)": [2.35, 2.4, 2.85, 2.9], "Cl2–Cu(s)": [2.39, 2.44, 2.44], "H4–Cu(s)": [1.63]}, "own_bonds_Å": {"Al1–H3": 1.58, "Al1–H4": 1.78}, "bader_charge_e": 0.12, "bader_charges_e": {"Al1": 1.84, "Cl2": -0.53, "H3": -0.67, "H4": -0.52}, "work_function_eV": {"clean": 5.02, "with_it": 5.09}, "d_band_centre_of_the_bonded_atoms_when_clean_eV": -2.44, "largest_move_of_a_slab_atom_Å": 0.11, "wavenumbers_cm-1": "65i 77 94 158 198 282 357 408 427 1045 1358 1895", "structure_Å": "Al1 0.00 0.00 1.93; Cl2 -3.36 -0.35 1.95; H3 0.14 -0.26 3.49; H4 -0.82 1.55 1.63; Cu(s) -1.96 -1.09 0.09; Cu(s) 0.56 -1.12 -0.06; Cu(s) -0.76 1.25 0.03; Cu(s) 1.80 1.11 0.03; Cu(s) -4.61 -1.09 0.05; Cu(s) -3.34 1.18 0.04"}}, "notes": ["No barrier was sought between the gas and its adsorbed state."], "run_times": ["a search for a fragment's poses with the learned potential PET-MAD (68 atoms): 237 s on 16 vCPUs (Intel Xeon).", "a search for a step's saddles with the learned potential PET-MAD (68 atoms): 435 s on 16 vCPUs (AMD EPYC).", "rev-vdW-DF2 search for a saddle and its ends in our DFT code, with the learned potential PET-MAD choosing the steps (68 atoms): 802 s on 16 vCPUs (AMD EPYC).", "rev-vdW-DF2 relaxation of a slab in our DFT code (64 atoms): 33 s on 16 vCPUs (AMD EPYC).", "rev-vdW-DF2 single point on a slab in our DFT code, with a search for lower electronic states, 3 runs (64 to 68 atoms): 61 to 455 s each on 16 vCPUs (AMD EPYC, Intel Xeon).", "r²SCAN+rVV10 single point on a slab in our DFT code, with a search for lower electronic states, 2 runs (64 to 68 atoms): 156 to 159 s each on 16 vCPUs (AMD EPYC).", "optB88-vdW single point on a slab in our DFT code, with a search for lower electronic states, 2 runs (64 to 68 atoms): 51 to 63 s each on 16 vCPUs (AMD EPYC).", "RPBE single point on a slab in our DFT code, with a search for lower electronic states, 2 runs (64 to 68 atoms): 42 to 45 s each on 16 vCPUs (AMD EPYC).", "searches for saddles and their ends with a learned potential, and not DFT (68 atoms): 13 s on one shared H100.", "rev-vdW-DF2 force constants of an adsorbate by finite differences in our DFT code (68 atoms): 450 s on 16 vCPUs (Intel Xeon)."]}